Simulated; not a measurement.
{"formula": "Li2BaMg(PO4)2", "space_group": "P-3", "property": "large polarons", "method": {"name": "r²SCAN, by Fröhlich's model and Feynman's solution of it, from the band masses, the Born charges and the vibrations at Γ", "program": "dft", "known_error": "In our tests on six simple semiconductors and halides, the electrons' coupling lay within 20% of the value that follows from measurements in five (listed by Devreese, arXiv:cond-mat/0004497) and was half of it in CuCl (whose measured phonon we took from memory), and holes, edges of d or f bands and compounds of Pb, Bi or Po weren't tested."}, "notes": ["Masses are in electron masses, at the polar phonons' energy from each band edge, and α is the Fröhlich coupling. The model leaves out short-range forces, which can trap a carrier whatever its α.", "The remaining notes are on the crystal's structure and ground state.", "The gap in r²SCAN is typically 20 to 30% too narrow, by our tests."], "structure": {"cell": {"a": 5.04, "c": 7.069}, "sites": [["Li", "2d", "1/3", "2/3", 0.2608], ["Ba", "1a", 0, 0, 0], ["Mg", "1b", 0, 0, 0.5], ["P", "2d", "1/3", "2/3", 0.7495], ["O", "2d", "1/3", "2/3", 0.9671], ["O", "6g", 0.0615, 0.3599, 0.6795]], "relaxed_in": "r²SCAN", "starting_structure": "a calculated one from the Materials Project"}, "values": {"electron_frohlich_coupling": 2.55, "electron_polaron_binding_meV": 169, "electron_polaron_mass_m_e": 0.82, "hole_frohlich_coupling": null, "hole_polaron_binding_meV": null, "hole_polaron_mass_m_e": null, "mean_longitudinal_polar_phonon_meV": 64}, "ground_state": {"method": "r²SCAN", "program": "dft", "energy_above_hull_meV_per_atom": 0, "magnetic_order": "none"}, "notes_on_the_results": {"notes": ["ε∞ is 2.80 and ε₀ is 8.43, and 1/ε∞ − 1/ε₀, as a mean over directions, is 0.238. The longitudinal polar modes that screen most lie between 30 and 138 meV. One mean stands for them only roughly.", "Electrons, at Γ: the conductivity mass is 0.49, and α uses ⟨√m⟩² = 0.49. Summed over the polar modes, α is 2.55, and with a mean phonon of 64 meV the length √(ħ/2mω) is 11.0 Å. The polaron is bound by 169 meV, and its mass is 0.82.", "Holes, at A: the conductivity mass is 4.0, and α uses ⟨√m⟩² = 4.3, over 2 bands. Summed over the polar modes, α is 7.55, and with a mean phonon of 64 meV the length √(ħ/2mω) is 3.7 Å. The polaron is bound by 573 meV, and its mass is 130. The bands' mixing, which is left out, would make the polaron heavier. By direction and band, the masses run from about 1.7 to 12 or more, so one mass stands for them only roughly. The polaron's binding and mass are unsure, since so strongly coupled a carrier may well trap itself and hop, which a large polaron's model doesn't describe. None of these numbers for the holes counts as a value, since in r²SCAN another valley at K, or a flat stretch of the band, lies within 0.05 eV of their edge, and the model leaves that out."]}, "run_times": {"this_property": ["r²SCAN DFPT Γ-point phonons, permittivity and Born charges with their ground state (14 atoms, 72 k-points, further k-points of its own for the field's response): 19 s on 16 vCPUs (Intel Xeon).", "r²SCAN single point with band energies, 5 runs (14 atoms, 72 k-points): from 8 s (bands at 21 k-points) to 23 s (bands at 77 k-points) on 4 vCPUs (Intel Xeon), summing to 67 s.", "Together these used 9.5 vCPU-minutes."]}}